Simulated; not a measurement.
{"pair": "Li–W", "atomic_numbers": [3, 74], "series": ["Short-range repulsion between Li and another atom", "Short-range repulsion between W and another atom"], "about": "The energy of two neutral atoms as they're pushed together, over that of the separate atoms in the same method. It sets how an ion scatters and slows in plasma etching, sputtering and implantation. Each value is that of the lowest electronic state found with the nuclei at rest. A real collision can be too fast to stay in that state, and can eject electrons, and in a solid the neighbours change the last few eV.", "method": "All-electron calculations in PySCF, spin-unrestricted, with scalar relativity (spin-free X2C), Gaussian nuclei, density fitting and no spin–orbit coupling. The basis is Dyall's uncontracted all-electron triple-zeta one, to which we added even-tempered diffuse functions, and d and f functions in its gaps. It has no counterpoise correction. Of the functionals, r²SCAN is the main one, and only ωB97M-V has a term for dispersion.", "search": "At each distance r²SCAN searched the spins and the numbers of filled σ, π, δ and φ orbitals, in the like double-zeta basis, with real orbitals and the symmetry C2v. It moved one electron at a time, tried the neighbouring distances' configurations and orbitals, and tried opposite spins on the two atoms. The other methods ranked up to twelve of its configurations within 2 eV of its lowest, in that basis. Its own lowest few and each of theirs were then run in the triple-zeta basis, where each method gives its lowest. They all start from r²SCAN's orbitals, so they can miss a state that it puts higher or lacks, as where Hartree–Fock would part the two spins further, or slide into another of the same symmetry. No solution's stability was tested, so one may be a saddle point, and too high. For each free atom, up to eight within 2 eV were run in every method. A d-block atom was also run from every high-spin filling of its s and d orbitals, and of their hybrids. Under about 100 eV, Hartree–Fock then made a like search of its own for the pair, and gives the lower of its two results. MP2 and CCSD(T) weren't run on that search's states.", "correlated_methods": "CCSD(T) is unrestricted MP2 in the triple-zeta basis, plus the difference between CCSD(T) and MP2 in the double-zeta one, without its highest empty orbitals. For the pair it's the lowest over the configurations that are lowest in r²SCAN, ωB97M-V or MP2. A run with an amplitude over 0.6 has broken down, and isn't counted, for the pair or for an atom. CCSD(T) also needs the same Hartree–Fock determinant in both bases. So under 100 eV it isn't given where a jump in the difference between their MP2 correlation energies suggests otherwise, as at about 0.2% of points. MP2 and CCSD(T) correlate the outer 31 of the 77 electrons, and are given only at distances where a gap still lies between those and the rest. In MP2 tests of four heavy pairs that freeze shallow shells, that raised the repulsion by up to 4% at 20 to 110 eV, and by up to 16% at a few eV.", "formulas": "ZBL, Kr–C and Molière aren't calculations of this pair. They're the general screened Coulomb formulas that simulators of sputtering and implantation use, with the last two on Firsov's screening length, as in SDTrimSP's manual (Mutzke et al., report IPP 2019-02).", "numerical_checks": "A sample of 89 pairs was searched again, about twice as widely. Atoms with open d shells are the hardest to search, and there is one such atom in 39 of those pairs, and two in 14. Of the sample's 1845 distances, the second search was over 0.05 eV lower at 5 (at worst by 0.08 eV, for Mg–La at 2.2 Å, or 4% of its energy of 2.11 eV), and the first at 4 (at worst by 0.12 eV, for Br–Zr at 2 Å, or 7.1% of its energy of -1.67 eV). At 24 test geometries of 12 pairs, a much finer grid, exact integrals on the same density, and dropping fewer nearly dependent functions each moved r²SCAN's repulsion by at most 0.004 eV, and at most 0.7%.", "lab_check": "This sort of pair hasn't been checked against measurements, which we have only for pairs of noble gases. Pairs of noble gases missed our check against 26 curves of 14 pairs, which were fitted to the scattering of fast beams between 1954 and 1974, and mostly come from one review (Leonas, Sov. Phys. Usp. 15, 266 (1973)). At the middles of those curves, from 0.4 to 78 eV, r²SCAN's closest approach is off by a mean 5.4% (the mark was 5%, the signed mean is +3.7% and the worst 13%), CCSD(T)'s by 5.4% and the ZBL formula's by 9.7%. In its changes between pairs, of a mean 0.61 Å, r²SCAN is off by 21% (the mark was a third), with the right sign in 219 of the 222 over 0.1 Å.", "doubts": ["All the methods lack spin–orbit coupling, which is strong in W. In rough tests of six pairs with W, Pt, Pb or Bi (smeared r²SCAN without spin, in the double-zeta basis), it raised the repulsion by 8 to 48% at 2 to 5 eV, and moved it by up to 5% near 35 eV, and by at most 0.6% over 200 eV. So the last few eV are probably too low, and the free atom's spin needn't be the real one's.", "Some of these results are doubtful; see the notes after them."], "free_atoms_in_r²SCAN": {"Li": {"spin": 1, "highest_filled_level_eV": -3.26}, "W": {"spin": 6, "highest_filled_level_eV": -4.3}}, "energies_eV": [{"distance_Å": 0.125, "r²SCAN": 9301.0, "LDA": 9296.5, "PBE0": 9298.9, "ωB97M-V": 9299.3, "Hartree–Fock": 9300.2, "MP2": 9297.1, "CCSD(T)": 9297.0, "ZBL": 10205.5, "Kr–C": 9602.6, "Molière": 9203.1}, {"distance_Å": 0.15, "r²SCAN": 6633.3, "LDA": 6629.3, "PBE0": 6631.4, "ωB97M-V": 6631.6, "Hartree–Fock": 6632.2, "MP2": 6629.2, "CCSD(T)": 6629.1, "ZBL": 7376.5, "Kr–C": 6893.8, "Molière": 6623.0}, {"distance_Å": 0.2, "r²SCAN": 3664.8, "LDA": 3662.2, "PBE0": 3663.6, "ωB97M-V": 3663.6, "Hartree–Fock": 3663.5, "MP2": 3660.3, "CCSD(T)": 3660.3, "ZBL": 4236.5, "Kr–C": 3933.5, "Molière": 3820.5}, {"distance_Å": 0.25, "r²SCAN": 2220.7, "LDA": 2218.3, "PBE0": 2219.9, "ωB97M-V": 2219.9, "Hartree–Fock": 2220.1, "MP2": 2216.5, "CCSD(T)": 2216.5, "ZBL": 2642.6, "Kr–C": 2449.7, "Molière": 2431.1}, {"distance_Å": 0.3, "r²SCAN": 1448.0, "LDA": 1445.3, "PBE0": 1447.4, "ωB97M-V": 1447.5, "Hartree–Fock": 1448.8, "MP2": 1444.5, "CCSD(T)": 1444.7, "ZBL": 1742.5, "Kr–C": 1614.4, "Molière": 1652.1}, {"distance_Å": 0.35, "r²SCAN": 990.5, "LDA": 987.5, "PBE0": 990.1, "ωB97M-V": 990.2, "Hartree–Fock": 992.7, "MP2": 987.5, "CCSD(T)": 988.0, "ZBL": 1197.2, "Kr–C": 1107.4, "Molière": 1175.3}, {"distance_Å": 0.4, "r²SCAN": 696.8, "LDA": 693.6, "PBE0": 696.7, "ωB97M-V": 696.5, "Hartree–Fock": 700.2, "MP2": 694.0, "CCSD(T)": 694.7, "ZBL": 849.4, "Kr–C": 783.1, "Molière": 863.8}, {"distance_Å": 0.45, "r²SCAN": 499.9, "LDA": 496.9, "PBE0": 499.9, "ωB97M-V": 499.6, "Hartree–Fock": 503.8, "MP2": 497.3, "CCSD(T)": 498.1, "ZBL": 618.4, "Kr–C": 567.4, "Molière": 650.1}, {"distance_Å": 0.5, "r²SCAN": 365.3, "LDA": 362.5, "PBE0": 365.4, "ωB97M-V": 365.0, "Hartree–Fock": 369.4, "MP2": 362.9, "CCSD(T)": 363.8, "ZBL": 460.0, "Kr–C": 419.4, "Molière": 498.0}, {"distance_Å": 0.6, "r²SCAN": 205.8, "LDA": 203.1, "PBE0": 206.0, "ωB97M-V": 205.6, "Hartree–Fock": 209.9, "MP2": 203.9, "CCSD(T)": 204.7, "ZBL": 267.7, "Kr–C": 240.6, "Molière": 303.3}, {"distance_Å": 0.7, "r²SCAN": 122.9, "LDA": 120.2, "PBE0": 123.0, "ωB97M-V": 122.6, "Hartree–Fock": 127.0, "MP2": 121.6, "CCSD(T)": 122.0, "ZBL": 164.1, "Kr–C": 145.2, "Molière": 191.1}, {"distance_Å": 0.8, "r²SCAN": 75.82, "LDA": 73.22, "PBE0": 75.81, "ωB97M-V": 75.41, "Hartree–Fock": 79.78, "MP2": 74.87, "CCSD(T)": 75.17, "ZBL": 104.5, "Kr–C": 91.13, "Molière": 123.2}, {"distance_Å": 0.9, "r²SCAN": 47.44, "LDA": 44.96, "PBE0": 47.35, "ωB97M-V": 46.93, "Hartree–Fock": 51.12, "MP2": 46.69, "CCSD(T)": 46.85, "ZBL": 68.56, "Kr–C": 58.91, "Molière": 80.77}, {"distance_Å": 1.0, "r²SCAN": 29.98, "LDA": 27.65, "PBE0": 29.84, "ωB97M-V": 29.38, "Hartree–Fock": 33.37, "MP2": 29.34, "CCSD(T)": 29.38, "ZBL": 46.06, "Kr–C": 38.96, "Molière": 53.63}, {"distance_Å": 1.1, "r²SCAN": 19.27, "LDA": 17.1, "PBE0": 19.1, "ωB97M-V": 18.61, "Hartree–Fock": 22.43, "MP2": 18.7, "CCSD(T)": 18.64, "ZBL": 31.57, "Kr–C": 26.23, "Molière": 35.98}, {"distance_Å": 1.2, "r²SCAN": 12.75, "LDA": 10.73, "PBE0": 12.58, "ωB97M-V": 12.05, "Hartree–Fock": 15.76, "MP2": 12.24, "CCSD(T)": 12.1, "ZBL": 22.01, "Kr–C": 17.9, "Molière": 24.34}, {"distance_Å": 1.3, "r²SCAN": 8.788, "LDA": 6.932, "PBE0": 8.645, "ωB97M-V": 8.087, "Hartree–Fock": 11.7, "MP2": 8.329, "CCSD(T)": 8.13, "ZBL": 15.58, "Kr–C": 12.35, "Molière": 16.58}, {"distance_Å": 1.4, "r²SCAN": 6.36, "LDA": 4.671, "PBE0": 6.257, "ωB97M-V": 5.679, "Hartree–Fock": 8.522, "MP2": 5.956, "CCSD(T)": 5.628, "ZBL": 11.19, "Kr–C": 8.599, "Molière": 11.36}, {"distance_Å": 1.5, "r²SCAN": 4.819, "LDA": 3.304, "PBE0": 4.77, "ωB97M-V": 4.183, "Hartree–Fock": 6.259, "MP2": 4.462, "CCSD(T)": 4.168, "ZBL": 8.135, "Kr–C": 6.029, "Molière": 7.826}, {"distance_Å": 1.6, "r²SCAN": 3.218, "LDA": 2.19, "PBE0": 3.199, "ωB97M-V": 2.707, "Hartree–Fock": 4.626, "MP2": 3.099, "CCSD(T)": 2.735, "ZBL": 5.987, "Kr–C": 4.252, "Molière": 5.415}, {"distance_Å": 1.8, "r²SCAN": 1.114, "LDA": 0.129, "PBE0": 1.063, "ωB97M-V": 0.563, "Hartree–Fock": 2.478, "MP2": 0.835, "CCSD(T)": 0.562, "ZBL": 3.348, "Kr–C": 2.144, "Molière": 2.621}, {"distance_Å": 2.0, "r²SCAN": -0.086, "LDA": -1.043, "PBE0": -0.161, "ωB97M-V": -0.644, "Hartree–Fock": 1.25, "MP2": -0.385, "CCSD(T)": -0.631, "ZBL": 1.945, "Kr–C": 1.097, "Molière": 1.285}, {"distance_Å": 2.2, "r²SCAN": -0.733, "LDA": -1.642, "PBE0": -0.812, "ωB97M-V": -1.272, "Hartree–Fock": 0.528, "MP2": -0.684, "CCSD(T)": -1.205, "ZBL": 1.166, "Kr–C": 0.567, "Molière": 0.636}], "closest_approach": {"about": "The turning point of a head-on collision with that energy in the centre-of-mass frame, by interpolating each method's energies.", "values": [{"energy_eV": 1, "distance_Å": {"r²SCAN": 1.815, "LDA": 1.705, "PBE0": 1.808, "ωB97M-V": 1.749, "Hartree–Fock": 2.056, "MP2": 1.781, "CCSD(T)": 1.749, "ZBL": 2.262, "Kr–C": 2.028, "Molière": 2.071}, "formulas'_errors_in_%_of_r²SCAN's_distance": {"ZBL": 24.6, "Kr–C": 11.7, "Molière": 14.1}, "of_the_methods_but_Hartree–Fock": {"spread_in_%_of_r²SCAN's_distance": 6.1, "against_ZBL": "all stop the atoms closer together"}}, {"energy_eV": 3, "distance_Å": {"r²SCAN": 1.616, "LDA": 1.526, "PBE0": 1.615, "ωB97M-V": 1.579, "Hartree–Fock": 1.74, "MP2": 1.607, "CCSD(T)": 1.581, "ZBL": 1.839, "Kr–C": 1.701, "Molière": 1.763}, "formulas'_errors_in_%_of_r²SCAN's_distance": {"ZBL": 13.8, "Kr–C": 5.3, "Molière": 9.1}, "of_the_methods_but_Hartree–Fock": {"spread_in_%_of_r²SCAN's_distance": 5.6, "against_ZBL": "all stop the atoms closer together"}}, {"energy_eV": 10, "distance_Å": {"r²SCAN": 1.264, "LDA": 1.216, "PBE0": 1.26, "ωB97M-V": 1.246, "Hartree–Fock": 1.35, "MP2": 1.251, "CCSD(T)": 1.247, "ZBL": 1.435, "Kr–C": 1.358, "Molière": 1.434}, "formulas'_errors_in_%_of_r²SCAN's_distance": {"ZBL": 13.5, "Kr–C": 7.5, "Molière": 13.5}, "of_the_methods_but_Hartree–Fock": {"spread_in_%_of_r²SCAN's_distance": 3.8, "against_ZBL": "all stop the atoms closer together"}}, {"energy_eV": 30, "distance_Å": {"r²SCAN": 1.0, "LDA": 0.983, "PBE0": 0.999, "ωB97M-V": 0.996, "Hartree–Fock": 1.026, "MP2": 0.995, "CCSD(T)": 0.995, "ZBL": 1.114, "Kr–C": 1.066, "Molière": 1.146}, "formulas'_errors_in_%_of_r²SCAN's_distance": {"ZBL": 11.4, "Kr–C": 6.6, "Molière": 14.6}, "of_the_methods_but_Hartree–Fock": {"spread_in_%_of_r²SCAN's_distance": 1.7, "against_ZBL": "all stop the atoms closer together"}}, {"energy_eV": 100, "distance_Å": {"r²SCAN": 0.742, "LDA": 0.737, "PBE0": 0.742, "ωB97M-V": 0.741, "Hartree–Fock": 0.751, "MP2": 0.74, "CCSD(T)": 0.741, "ZBL": 0.81, "Kr–C": 0.779, "Molière": 0.849}, "formulas'_errors_in_%_of_r²SCAN's_distance": {"ZBL": 9.2, "Kr–C": 5.0, "Molière": 14.4}, "of_the_methods_but_Hartree–Fock": {"spread_in_%_of_r²SCAN's_distance": 0.7, "against_ZBL": "all stop the atoms closer together"}}, {"energy_eV": 300, "distance_Å": {"r²SCAN": 0.533, "LDA": 0.531, "PBE0": 0.533, "ωB97M-V": 0.533, "Hartree–Fock": 0.535, "MP2": 0.532, "CCSD(T)": 0.532, "ZBL": 0.578, "Kr–C": 0.559, "Molière": 0.602}, "formulas'_errors_in_%_of_r²SCAN's_distance": {"ZBL": 8.5, "Kr–C": 4.9, "Molière": 13.0}, "of_the_methods_but_Hartree–Fock": {"spread_in_%_of_r²SCAN's_distance": 0.3, "against_ZBL": "all stop the atoms closer together"}}, {"energy_eV": 1000, "distance_Å": {"r²SCAN": 0.3487, "LDA": 0.3483, "PBE0": 0.3486, "ωB97M-V": 0.3487, "Hartree–Fock": 0.349, "MP2": 0.3483, "CCSD(T)": 0.3483, "ZBL": 0.3757, "Kr–C": 0.3643, "Molière": 0.3757}, "formulas'_errors_in_%_of_r²SCAN's_distance": {"ZBL": 7.7, "Kr–C": 4.5, "Molière": 7.7}, "of_the_methods_but_Hartree–Fock": {"spread_in_%_of_r²SCAN's_distance": 0.1, "against_ZBL": "all stop the atoms closer together"}}, {"energy_eV": 3000, "distance_Å": {"r²SCAN": 0.219, "LDA": 0.219, "PBE0": 0.219, "ωB97M-V": 0.219, "Hartree–Fock": 0.219, "MP2": 0.2189, "CCSD(T)": 0.2189, "ZBL": 0.2359, "Kr–C": 0.2277, "Molière": 0.2257}, "formulas'_errors_in_%_of_r²SCAN's_distance": {"ZBL": 7.7, "Kr–C": 4.0, "Molière": 3.0}, "of_the_methods_but_Hartree–Fock": {"spread_in_%_of_r²SCAN's_distance": 0.1, "against_ZBL": "all stop the atoms closer together"}}]}, "momentum_transfer_cross_section": {"about": "The classical scattering integral of 1 − cos θ over the impact area, at that energy in the centre-of-mass frame, by our own quadrature. A calculated curve counts only where it's positive, so the pair's attraction is left out. The nuclear stopping is the energy that the moving atom loses to one at rest, integrated over the impact area, and so is that area times half its loss in a head-on collision. It's for the elements' mean masses, and leaves out electronic stopping.", "values": [{"energy_eV": 100, "area_Å²": {"r²SCAN": 2.1, "LDA": 2.07, "PBE0": 2.1, "ωB97M-V": 2.1, "MP2": 2.09, "CCSD(T)": 2.1, "ZBL": 2.53, "Kr–C": 2.34, "Molière": 2.76}, "formulas'_errors_in_%_of_r²SCAN's_area": {"ZBL": 20.3, "Kr–C": 11.2, "Molière": 31.2}, "nuclear_stopping": {"Li on W": {"energy_in_the_laboratory_eV": 104, "eV_Å²": {"r²SCAN": 15.3, "ZBL": 18.4}}, "W on Li": {"energy_in_the_laboratory_eV": 2749, "eV_Å²": {"r²SCAN": 406.0, "ZBL": 488.0}}}}, {"energy_eV": 300, "area_Å²": {"r²SCAN": 1.14, "LDA": 1.13, "PBE0": 1.14, "ωB97M-V": 1.14, "MP2": 1.13, "CCSD(T)": 1.13, "ZBL": 1.34, "Kr–C": 1.25, "Molière": 1.48}, "formulas'_errors_in_%_of_r²SCAN's_area": {"ZBL": 18.1, "Kr–C": 10.1, "Molière": 30.0}, "nuclear_stopping": {"Li on W": {"energy_in_the_laboratory_eV": 311, "eV_Å²": {"r²SCAN": 24.8, "ZBL": 29.3}}, "W on Li": {"energy_in_the_laboratory_eV": 8247, "eV_Å²": {"r²SCAN": 657.0, "ZBL": 776.0}}}}, {"energy_eV": 1000, "area_Å²": {"r²SCAN": 0.516, "LDA": 0.515, "PBE0": 0.516, "ωB97M-V": 0.516, "MP2": 0.514, "CCSD(T)": 0.515, "ZBL": 0.6, "Kr–C": 0.564, "Molière": 0.627}, "formulas'_errors_in_%_of_r²SCAN's_area": {"ZBL": 16.2, "Kr–C": 9.2, "Molière": 21.6}, "nuclear_stopping": {"Li on W": {"energy_in_the_laboratory_eV": 1038, "eV_Å²": {"r²SCAN": 37.5, "ZBL": 43.6}}, "W on Li": {"energy_in_the_laboratory_eV": 27490, "eV_Å²": {"r²SCAN": 994.0, "ZBL": 1160.0}}}}, {"energy_eV": 3000, "area_Å²": {"r²SCAN": 0.218, "LDA": 0.218, "PBE0": 0.218, "ωB97M-V": 0.218, "MP2": 0.218, "CCSD(T)": 0.218, "ZBL": 0.254, "Kr–C": 0.238, "Molière": 0.244}, "formulas'_errors_in_%_of_r²SCAN's_area": {"ZBL": 16.4, "Kr–C": 9.1, "Molière": 11.7}, "nuclear_stopping": {"Li on W": {"energy_in_the_laboratory_eV": 3113, "eV_Å²": {"r²SCAN": 47.7, "ZBL": 55.5}}, "W on Li": {"energy_in_the_laboratory_eV": 82470, "eV_Å²": {"r²SCAN": 1260.0, "ZBL": 1470.0}}}}]}, "electronic_states": {"about": "In r²SCAN. The screening is the energy as a share of the bare nuclei's repulsion. The spin is the excess of electrons with one spin over those with the other, or 2S. Where S² is well over S(S + 1), the determinant mixes several spin states, and its spin needn't be the true ground state's. Other methods' spins are given where their lowest configuration's differs. A dipole is positive if the second atom's end is. The next configuration's energy is over the lowest's, and is given only where one that was run lies within 1 eV. It has to differ in its numbers of σ, π, δ or φ electrons, or of doubly filled orbitals.", "values": [{"distance_Å": 0.125, "screening": 0.364, "electrons": "27 σ, 32 π, 14 δ, 4 φ", "spin": 3, "S²": 3.75, "highest_filled_level_eV": -5.23, "dipole_D": -0.06, "next_configuration_eV": 0.26, "starts_tried": 19}, {"distance_Å": 0.15, "screening": 0.311, "electrons": "27 σ, 32 π, 14 δ, 4 φ", "spin": 3, "S²": 3.75, "highest_filled_level_eV": -5.18, "dipole_D": -0.07, "next_configuration_eV": 0.37, "starts_tried": 21}, {"distance_Å": 0.2, "screening": 0.229, "electrons": "27 σ, 32 π, 14 δ, 4 φ", "spin": 3, "S²": 3.75, "highest_filled_level_eV": -5.16, "dipole_D": -0.04, "next_configuration_eV": 0.56, "starts_tried": 21}, {"distance_Å": 0.25, "screening": 0.174, "electrons": "27 σ, 32 π, 14 δ, 4 φ", "spin": 3, "S²": 3.75, "highest_filled_level_eV": -5.2, "dipole_D": 0.02, "next_configuration_eV": 0.65, "starts_tried": 18}, {"distance_Å": 0.3, "screening": 0.136, "electrons": "27 σ, 32 π, 14 δ, 4 φ", "spin": 3, "S²": 3.75, "highest_filled_level_eV": -5.19, "dipole_D": 0.1, "next_configuration_eV": 0.61, "starts_tried": 19}, {"distance_Å": 0.35, "screening": 0.108, "electrons": "27 σ, 32 π, 14 δ, 4 φ", "spin": 3, "S²": 3.76, "highest_filled_level_eV": -4.88, "dipole_D": 0.18, "next_configuration_eV": 0.28, "starts_tried": 18}, {"distance_Å": 0.4, "screening": 0.0872, "electrons": "28 σ, 32 π, 13 δ, 4 φ", "spin": 1, "S²": 0.75, "highest_filled_level_eV": -5.9, "dipole_D": 0.81, "spin_in_other_methods": {"Hartree–Fock": 3}, "next_configuration_eV": 0.29, "starts_tried": 17}, {"distance_Å": 0.45, "screening": 0.0704, "electrons": "28 σ, 32 π, 13 δ, 4 φ", "spin": 1, "S²": 0.76, "highest_filled_level_eV": -5.98, "dipole_D": 0.99, "next_configuration_eV": 0.83, "starts_tried": 14}, {"distance_Å": 0.5, "screening": 0.0571, "electrons": "28 σ, 32 π, 13 δ, 4 φ", "spin": 1, "S²": 0.76, "highest_filled_level_eV": -5.61, "dipole_D": 1.19, "starts_tried": 14}, {"distance_Å": 0.6, "screening": 0.0386, "electrons": "28 σ, 32 π, 13 δ, 4 φ", "spin": 1, "S²": 0.76, "highest_filled_level_eV": -5.03, "dipole_D": 1.6, "starts_tried": 14}, {"distance_Å": 0.7, "screening": 0.0269, "electrons": "28 σ, 32 π, 13 δ, 4 φ", "spin": 1, "S²": 0.76, "highest_filled_level_eV": -4.73, "dipole_D": 1.9, "starts_tried": 14}, {"distance_Å": 0.8, "screening": 0.019, "electrons": "28 σ, 32 π, 13 δ, 4 φ", "spin": 1, "S²": 0.76, "highest_filled_level_eV": -4.62, "dipole_D": 1.97, "starts_tried": 14}, {"distance_Å": 0.9, "screening": 0.0134, "electrons": "28 σ, 32 π, 13 δ, 4 φ", "spin": 1, "S²": 0.76, "highest_filled_level_eV": -4.62, "dipole_D": 1.83, "starts_tried": 14}, {"distance_Å": 1.0, "screening": 0.00938, "electrons": "28 σ, 32 π, 13 δ, 4 φ", "spin": 1, "S²": 0.76, "highest_filled_level_eV": -4.67, "dipole_D": 1.53, "starts_tried": 14}, {"distance_Å": 1.1, "screening": 0.00663, "electrons": "28 σ, 32 π, 13 δ, 4 φ", "spin": 1, "S²": 0.76, "highest_filled_level_eV": -4.73, "dipole_D": 1.1, "next_configuration_eV": 0.95, "starts_tried": 15}, {"distance_Å": 1.2, "screening": 0.00478, "electrons": "28 σ, 32 π, 13 δ, 4 φ", "spin": 1, "S²": 0.77, "highest_filled_level_eV": -4.8, "dipole_D": 0.59, "next_configuration_eV": 0.77, "starts_tried": 15}, {"distance_Å": 1.3, "screening": 0.00357, "electrons": "28 σ, 32 π, 13 δ, 4 φ", "spin": 1, "S²": 0.79, "highest_filled_level_eV": -4.87, "dipole_D": -0.01, "next_configuration_eV": 0.67, "starts_tried": 17}, {"distance_Å": 1.4, "screening": 0.00279, "electrons": "28 σ, 32 π, 13 δ, 4 φ", "spin": 1, "S²": 0.82, "highest_filled_level_eV": -4.91, "dipole_D": -0.65, "spin_in_other_methods": {"Hartree–Fock": 5}, "next_configuration_eV": 0.55, "starts_tried": 20}, {"distance_Å": 1.5, "screening": 0.00226, "electrons": "28 σ, 32 π, 13 δ, 4 φ", "spin": 1, "S²": 0.88, "highest_filled_level_eV": -4.9, "dipole_D": -1.26, "spin_in_other_methods": {"Hartree–Fock": 5}, "next_configuration_eV": 0.01, "starts_tried": 25}, {"distance_Å": 1.6, "screening": 0.00161, "electrons": "29 σ, 30 π, 14 δ, 4 φ", "spin": 5, "S²": 8.82, "highest_filled_level_eV": -4.12, "dipole_D": -2.25, "next_configuration_eV": 0.44, "starts_tried": 18}, {"distance_Å": 1.8, "screening": 0.000628, "electrons": "29 σ, 30 π, 14 δ, 4 φ", "spin": 5, "S²": 8.82, "highest_filled_level_eV": -3.97, "dipole_D": -2.95, "next_configuration_eV": 0.76, "starts_tried": 19}, {"distance_Å": 2.0, "screening": -5.38e-05, "electrons": "29 σ, 30 π, 14 δ, 4 φ", "spin": 5, "S²": 8.82, "highest_filled_level_eV": -3.91, "dipole_D": -3.39, "starts_tried": 17}, {"distance_Å": 2.2, "screening": -0.000504, "electrons": "29 σ, 30 π, 14 δ, 4 φ", "spin": 5, "S²": 8.82, "highest_filled_level_eV": -3.81, "dipole_D": -3.62, "starts_tried": 17}]}, "convergence_with_the_basis": [{"distance_Å": 0.2, "r²SCAN_eV": {"double_zeta": 3678.6, "triple_zeta": 3664.8, "quadruple_zeta": 3661.3}, "triple_over_quadruple_in_%": 0.1}, {"distance_Å": 0.5, "r²SCAN_eV": {"double_zeta": 367.4, "triple_zeta": 365.3, "quadruple_zeta": 364.9}, "triple_over_quadruple_in_%": 0.1}, {"distance_Å": 1.0, "r²SCAN_eV": {"double_zeta": 30.25, "triple_zeta": 29.98, "quadruple_zeta": 29.9}, "triple_over_quadruple_in_%": 0.2}, {"distance_Å": 1.6, "r²SCAN_eV": {"double_zeta": 3.307, "triple_zeta": 3.218, "quadruple_zeta": 3.208}, "triple_over_quadruple_in_%": 0.3}], "against_VASP": {"about": "How close VASP's PAW files can come. These are other runs than those above: r²SCAN without spin and with Fermi smearing of 0.3 eV, for the pair and its atoms, so that both codes treat spin and occupations alike. The values are free energies. VASP had its PBE-made files, a cubic box of 11 Å and the stated cutoff. Its error is against PySCF with all electrons, and includes those of its frozen cores, its overlapping spheres, its cutoff and its box, and that of PySCF's basis. The box's reached 3.5% in tests with Cs, at 3 eV. VASP's error is given as a percentage only where the all-electron repulsion is over 3 eV. A null is a run that didn't converge or finish, as VASP's may not where its spheres overlap far.", "values": [{"distance_Å": 0.7, "all_electrons_eV": 120.4, "VASP_eV": {"Li and W at 400 eV": 24.49, "Li_sv and W_sv at 500 eV": 84.68, "Li_AE_GW and W_sv_GW at 900 eV": 133.6}, "error_in_%": {"Li and W at 400 eV": -79.7, "Li_sv and W_sv at 500 eV": -29.7, "Li_AE_GW and W_sv_GW at 900 eV": 10.9}}, {"distance_Å": 0.8, "all_electrons_eV": 73.36, "VASP_eV": {"Li and W at 400 eV": 15.4, "Li_sv and W_sv at 500 eV": 24.74, "Li_AE_GW and W_sv_GW at 900 eV": 79.84}, "error_in_%": {"Li and W at 400 eV": -79.0, "Li_sv and W_sv at 500 eV": -66.3, "Li_AE_GW and W_sv_GW at 900 eV": 8.8}}, {"distance_Å": 0.9, "all_electrons_eV": 44.97, "VASP_eV": {"Li and W at 400 eV": 10.18, "Li_sv and W_sv at 500 eV": 2.562, "Li_AE_GW and W_sv_GW at 900 eV": 47.39}, "error_in_%": {"Li and W at 400 eV": -77.4, "Li_sv and W_sv at 500 eV": -94.3, "Li_AE_GW and W_sv_GW at 900 eV": 5.4}}, {"distance_Å": 1.0, "all_electrons_eV": 27.51, "VASP_eV": {"Li and W at 400 eV": 7.164, "Li_sv and W_sv at 500 eV": 3.859, "Li_AE_GW and W_sv_GW at 900 eV": 28.18}, "error_in_%": {"Li and W at 400 eV": -74.0, "Li_sv and W_sv at 500 eV": -86.0, "Li_AE_GW and W_sv_GW at 900 eV": 2.4}}, {"distance_Å": 1.1, "all_electrons_eV": 16.8, "VASP_eV": {"Li and W at 400 eV": 5.274, "Li_sv and W_sv at 500 eV": 8.579, "Li_AE_GW and W_sv_GW at 900 eV": 16.95}, "error_in_%": {"Li and W at 400 eV": -68.6, "Li_sv and W_sv at 500 eV": -48.9, "Li_AE_GW and W_sv_GW at 900 eV": 0.9}}, {"distance_Å": 1.2, "all_electrons_eV": 10.29, "VASP_eV": {"Li and W at 400 eV": 3.939, "Li_sv and W_sv at 500 eV": 10.06, "Li_AE_GW and W_sv_GW at 900 eV": 10.39}, "error_in_%": {"Li and W at 400 eV": -61.7, "Li_sv and W_sv at 500 eV": -2.2, "Li_AE_GW and W_sv_GW at 900 eV": 1.0}}, {"distance_Å": 1.3, "all_electrons_eV": 6.332, "VASP_eV": {"Li and W at 400 eV": 2.919, "Li_sv and W_sv at 500 eV": 7.479, "Li_AE_GW and W_sv_GW at 900 eV": 6.455}, "error_in_%": {"Li and W at 400 eV": -53.9, "Li_sv and W_sv at 500 eV": 18.1, "Li_AE_GW and W_sv_GW at 900 eV": 1.9}}, {"distance_Å": 1.4, "all_electrons_eV": 3.913, "VASP_eV": {"Li and W at 400 eV": 2.105, "Li_sv and W_sv at 500 eV": 4.836, "Li_AE_GW and W_sv_GW at 900 eV": 4.023}, "error_in_%": {"Li and W at 400 eV": -46.2, "Li_sv and W_sv at 500 eV": 23.6, "Li_AE_GW and W_sv_GW at 900 eV": 2.8}}, {"distance_Å": 1.5, "all_electrons_eV": 2.381, "VASP_eV": {"Li and W at 400 eV": 1.432, "Li_sv and W_sv at 500 eV": 2.883, "Li_AE_GW and W_sv_GW at 900 eV": 2.455}}, {"distance_Å": 1.6, "all_electrons_eV": 1.339, "VASP_eV": {"Li and W at 400 eV": 0.842, "Li_sv and W_sv at 500 eV": 1.56, "Li_AE_GW and W_sv_GW at 900 eV": 1.383}}, {"distance_Å": 1.8, "all_electrons_eV": -0.034, "VASP_eV": {"Li and W at 400 eV": -0.172, "Li_sv and W_sv at 500 eV": -0.011, "Li_AE_GW and W_sv_GW at 900 eV": -0.018}}]}, "notes_on_the_results": {"doubts": ["At 1.6, 2.2 Å a coupled-cluster amplitude is over 0.25, so one determinant describes the pair poorly, and MP2 and CCSD(T) are less sure there."]}, "run_times": ["a free atom's levels in PySCF, in r²SCAN and then Hartree–Fock, to choose its frozen core, 2 runs (1 atoms): 3 to 18 s each on 16 vCPUs (AMD EPYC).", "all-electron runs of a free atom in PySCF: a search of its configurations in r²SCAN, and then LDA, PBE0, ωB97M-V, Hartree–Fock, MP2 and CCSD(T), 2 runs (1 atoms): 7 to 309 s each on 16 vCPUs (AMD EPYC).", "all-electron runs of the pair at each distance in PySCF: a search of its configurations in r²SCAN, and then LDA, PBE0, ωB97M-V, Hartree–Fock, MP2 and CCSD(T) (2 atoms): 3,639 s on 32 vCPUs (AMD EPYC).", "a search of the pair's configurations, in all-electron Hartree–Fock in PySCF (2 atoms): 1,637 s on 16 vCPUs (AMD EPYC).", "all-electron runs of a free atom in PySCF, from each high-spin filling of its s and d orbitals: r²SCAN, LDA, PBE0, ωB97M-V, Hartree–Fock, MP2 and CCSD(T) (1 atoms): 292 s on 16 vCPUs (Intel Xeon).", "all-electron r²SCAN single points without spin in PySCF, of the pair and its atoms (2 atoms): 120 s on 16 vCPUs (AMD EPYC)."]}